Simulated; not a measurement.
{"formula": "YNb2O5N", "space_group": "P1", "property": "spin–orbit splittings at the band edges", "method": {"name": "r²SCAN with spin–orbit coupling", "program": "dft", "known_error": "In our tests on 11 semiconductors with no atom heavier than tellurium, r²SCAN's split-off energies were typically 5% under the measured ones (in Carrier and Wei, arXiv:cond-mat/0403409), while its gaps are usually too narrow, and its spin splittings have had only one test against measurement (Sakano et al., arXiv:1205.3005)."}, "notes": ["The bands, and so the gap, were made self-consistent with spin–orbit coupling, with no atom moved.", "Coordinates of k are in the reciprocal axes of the conventional cell.", "The remaining notes are on the crystal's structure and ground state.", "In a wide-gap oxide of Ti, V, Nb, Ta, Mo or W, the gap in r²SCAN is typically 0 to 15% below the measured edge of absorption, by our tests."], "caution": "The crystal's structure or ground state is in some doubt; see the notes after the results.", "structure": {"cell": {"a": 5.256, "b": 5.665, "c": 14.885, "alpha": 89.91, "beta": 89.88, "gamma": 89.83}, "sites": [["Y", "1a", 0, 0, 0], ["Y", "1a", -0.001, 0.5073, 0.5017], ["Y", "1a", 0.5047, 0.0423, 0.5002], ["Y", "1a", 0.5088, 0.5326, 0.9981], ["Nb", "1a", 0.0594, 0.4529, 0.1659], ["Nb", "1a", 0.0737, 0.972, 0.3374], ["Nb", "1a", 0.4249, 0.5904, 0.6688], ["Nb", "1a", 0.4547, 0.0856, 0.8395], ["Nb", "1a", 0.5574, 0.5864, 0.3335], ["Nb", "1a", 0.5743, 0.0674, 0.1626], ["Nb", "1a", 0.9408, 0.9574, 0.6675], ["Nb", "1a", 0.9404, 0.4592, 0.8304], ["O", "1a", 0.1063, 0.1428, 0.7552], ["O", "1a", 0.1683, 0.6713, 0.0847], ["O", "1a", 0.2166, 0.8446, 0.5881], ["O", "1a", 0.2253, 0.3347, 0.9041], ["O", "1a", 0.2815, 0.7092, 0.4088], ["O", "1a", 0.2805, 0.2056, 0.0934], ["O", "1a", 0.3311, 0.8549, 0.9157], ["O", "1a", 0.3353, 0.3671, 0.5851], ["O", "1a", 0.3761, 0.4159, 0.2431], ["O", "1a", 0.399, 0.9024, 0.2619], ["O", "1a", 0.6096, 0.9091, 0.7388], ["O", "1a", 0.6137, 0.4108, 0.7555], ["O", "1a", 0.6674, 0.3666, 0.4146], ["O", "1a", 0.7106, 0.7212, 0.5899], ["O", "1a", 0.777, 0.8339, 0.4049], ["O", "1a", 0.7846, 0.3278, 0.0911], ["O", "1a", 0.8345, 0.1864, 0.5855], ["O", "1a", 0.8349, 0.682, 0.9123], ["O", "1a", 0.8752, 0.6218, 0.2563], ["O", "1a", 0.8992, 0.1357, 0.2378], ["N", "1a", 0.1066, 0.643, 0.7361], ["N", "1a", 0.1673, 0.1919, 0.4142], ["N", "1a", 0.6697, 0.8464, 0.0862], ["N", "1a", 0.7238, 0.2044, 0.9054]], "relaxed_in": "r²SCAN", "starting_structure": "a calculated one from the Alexandria database"}, "values": {"r²SCAN_gap_without_the_coupling_eV": 3.03, "r²SCAN_gap_with_the_coupling_eV": 3.02, "valence_top_at": "zone-boundary point k = (0, 0, 0.5)", "conduction_bottom_at": "near k = (−0.04, 0.25, 0.25)", "valence_spin_splitting_meV": 0, "valence_spin_splitting_coefficient_α_eV_Å": "under 0.05", "conduction_spin_splitting_meV": 14}, "ground_state": {"method": "r²SCAN", "program": "dft", "energy_above_hull_meV_per_atom": 73, "magnetic_order": "none"}, "notes_on_the_results": {"notes": ["Without the coupling, neither edge is a threefold level that lies clear of the other bands, so no split-off energy is given.", "Spins at the valence edge: the band's two branches lie within 1 meV of each other. Near the zone-boundary point k = (0, 0, 0.5) they have no splitting that is linear in k, or one with a coefficient under 0.05 eV Å. The fit gives about 0.013, which is too small to be resolved here.", "Spins at the conduction edge: the band's two branches lie 14 meV apart, with their spins roughly along [1 3 0]. The edge is a valley away from the k-points at which time reversal makes them meet, so it has no linear coefficient.", "The remaining notes are on the crystal's structure and ground state.", "Another structure of this formula, one from the Materials Project in space group P1 too but with its atoms arranged differently, lies 15 meV per atom below the crystal."]}, "run_times": {"this_property": ["r²SCAN+SOC single point with band energies (36 atoms, 24 k-points, with a search for the band edges over many further k-points): 11 min on 16 vCPUs (Intel Xeon)."]}}